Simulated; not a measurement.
{"formula": "As2Te3", "space_group": "C2/m", "property": "the volume at which its energy is least, and the bulk modulus", "method": {"name": "AFQMC on the volume, starting from the crystal as relaxed in r²SCAN+rVV10", "program": "Our DFT code; VASP 6.6.1", "in_general": "Auxiliary-field quantum Monte Carlo (AFQMC), without a constraint, in a supercell of up to 168 electrons, carried to the infinite crystal by Hartree–Fock and the random-phase approximation (RPA). It takes three volumes, without vibrations. For twelve simple crystals its volumes lay 0.9% above the measurements in Goldzak et al. (2022) on average, and r²SCAN's 1.2%. Its bulk moduli missed by 2% (at most 8%), and r²SCAN's by 3%. Our DFT code does the random walk, with harder atomic datasets than a ground state's, at their own cutoff. VASP gives Hartree–Fock and the RPA. Our own scripts choose the supercells, extrapolate in the basis and the k-mesh, and add the parts."}, "notes": ["Our DFT code calculated the energy by auxiliary-field quantum Monte Carlo (AFQMC) at 26.51, 29.29 and 32.38 Å³ per atom, in a supercell of 20 atoms at one k-point, with a basis made from PBEsol's orbitals. VASP carried it to the infinite crystal by the random-phase approximation (RPA) on Hartree–Fock orbitals. The cell's shape changes as it does under a slight pressure in r²SCAN+rVV10. At each volume, r²SCAN+rVV10 relaxed the atoms."], "values": {"volume_by_AFQMC_in_Å³_per_atom": null, "correction_by_AFQMC_to_the_volume_in_%": null, "bulk_modulus_by_AFQMC_in_GPa": null}, "structure": {"cell": {"a": 14.624, "b": 4.022, "c": 9.994, "beta": 94.77}, "sites": [["As", "4i", 0.1179, 0, 0.4386], ["As", "4i", 0.295, 0, 0.8586], ["Te", "4i", 0.1284, 0, 0.9681], ["Te", "4i", 0.2787, 0, 0.336], ["Te", "4i", 0.465, 0, 0.712]], "relaxed_in": "r²SCAN+rVV10", "starting_structure": "a measured one from the Crystallography Open Database"}, "notes_on_the_results": {"notes": ["Volume by AFQMC: no value, since the walk, which has no constraint, lost its mean phase in this supercell, so that its energy may be off by more than its error. The three energies give 29.4 ± 0.4 Å³ per atom and a bulk modulus of 23 ± 4 GPa, which are too unsure to count as values.", "From the smallest volume to the largest, AFQMC's energy changes by −14 meV per atom, and r²SCAN+rVV10's by −10. Of AFQMC's, Hartree–Fock gives −275, the RPA's correlation 241 and the walk 20. The walks' noise in that change is 2 meV per atom."]}, "run_times": {"this_calculation": ["Our DFT code, PBEsol ground state (10 atoms, 16 k-points): 4 s on 4 vCPUs (AMD EPYC).", "Our DFT code, r²SCAN+rVV10 relaxation in a fixed cell, 7 runs (10 atoms, 120 k-points): from 14 s (3 steps) to 38 s (6 steps) on 16 vCPUs (AMD EPYC), summing to 2.9 min.", "Our DFT code, free-projection AFQMC energy with its PBEsol orbitals, 3 runs (20 atoms, 1 k-point, 112 correlated electrons, 364 orbitals): from 72 min (statistical error of 1.1 meV per atom) to 2.3 h (statistical error of 1.4 meV per atom) on 32 vCPUs, summing to 4.8 h."]}}